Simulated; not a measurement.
{"formula": "Ti3NbFe8", "space_group": "R3m", "property": "relaxed structure and formation energy", "method": {"name": "r²SCAN", "program": "dft", "known_error": "On magnetic metals in our tests, it missed measured formation enthalpies by 0.08 eV per atom and volumes by 2% on average. Its competing phases and elements may have used any of our builds. Put on one zero, their energies agreed within 0.13 meV per atom in nine of ten, but about one magnetic run in fifty ended in another state."}, "notes": ["A learned potential took the relaxation's first steps, and DFT finished it. No distortion of lower symmetry was looked for, except any that an order of spins or orbitals brings, so the crystal may be unstable against one.", "The hull is built from a list of measured and predicted phases of these elements, in the same method. Most of those were relaxed by a learned potential and then loosely by DFT, which in a few left the potential's cell as it was.", "In our tests the cohesive energies of 22 transition metals missed by 0.4 eV per atom on average, and a compound carries its elements' errors in proportion.", "The states at the Fermi level are averaged over about 0.1 eV.", "A label such as Ti1 counts that element's sites, in the structure's order.", "The formation energy is relative to ω-Ti (lower in r²SCAN than its usual form), bcc Nb and ferromagnetic bcc Fe.", "Our list of phases has no other structure of this formula, so none was compared.", "r²SCAN puts the magnetic metals Cr, Fe and Co too low in energy beside many of their compounds, so one that has been made can seem unstable, most of all where that element is among its competing phases. In our tests, the formation energies of CoSb, Co₂P, Zr₂Co, HfCo₂, FeGe, FeSi and Cr₃Si lay about 0.1 to 0.2 eV per atom above measured ones, but those of Pt's alloys with Cr or Fe (CrPt₃, FePt, FePt₃ and Fe₃Pt) lay about as far below.", "r²SCAN can give a metal moments that are too large, or that the real one lacks, and can choose the wrong order."], "structure": {"cell": {"a": 4.837, "c": 23.702}, "sites": [["Ti", "3a", 0, 0, 0], ["Ti", "3a", 0, 0, 0.1244], ["Ti", "3a", 0, 0, 0.4982], ["Nb", "3a", 0, 0, 0.6237], ["Fe", "3a", 0, 0, 0.3116], ["Fe", "3a", 0, 0, 0.8116], ["Fe", "9b", 0.1666, 0.8334, 0.3951], ["Fe", "9b", 0.1665, 0.8335, 0.8947]], "relaxed_in": "r²SCAN", "before_relaxation": {"source": "a guess, made by putting other elements into another crystal's structure, and relaxing or resizing it with learned potentials", "space_group": "R3m", "cell": {"a": 4.836, "c": 23.704}, "sites": [["Ti", "3a", 0, 0, 0], ["Ti", "3a", 0, 0, 0.1243], ["Ti", "3a", 0, 0, 0.4991], ["Nb", "3a", 0, 0, 0.6247], ["Fe", "3a", 0, 0, 0.3119], ["Fe", "3a", 0, 0, 0.8119], ["Fe", "9b", 0.1664, 0.8336, 0.3955], ["Fe", "9b", 0.1668, 0.8332, 0.895]]}}, "values": {"formation_energy_eV_per_atom": -0.165, "energy_above_hull_meV_per_atom": 5, "cohesive_energy_eV_per_atom": 4.98, "band_gap_eV": 0.0, "states_at_fermi_level_per_eV_per_atom": 0.66, "unenhanced_sommerfeld_coefficient_mJ_per_K2_per_mol_of_atoms": 1.55, "density_g_per_cm3": 7.09, "volume_Å3_per_atom": 13.34, "magnetic_order": "ferrimagnetic", "kind_of_order_is_decided_in_this_method": true, "net_moment_μB_per_formula_unit": 14.12, "dimensions_of_bonding": 3, "is_polar": true, "nearest_neighbours_Å": {"Fe–Fe": 2.42, "Ti–Fe": 2.82, "Nb–Fe": 2.83}, "neighbours": {"Ti1": "12 Fe (6 at 2.83, 3 at 2.84 and 3 at 2.86 Å), 1 Ti at 2.95 Å and 3 Nb at 2.97 Å", "Ti2": "12 Fe (6 at 2.83 and 6 at 2.84 Å) and 4 Ti at 2.95 Å", "Ti3": "12 Fe (3 at 2.82, 3 at 2.83 and 6 at 2.84 Å), 3 Ti at 2.95 Å and 1 Nb at 2.97 Å", "Nb": "12 Fe (6 at 2.83, 3 at 2.84 and 3 at 2.85 Å) and 4 Ti at 2.97 Å", "Fe1": "6 Fe at 2.42 Å, 3 Nb at 2.84 Å and 3 Ti at 2.84 Å [icosahedron]", "Fe2": "6 Fe at 2.42 Å and 6 Ti at 2.83 Å [icosahedron]", "Fe3": "6 Fe at 2.42 Å, 5 Ti (1 at 2.82, 2 at 2.83 and 2 at 2.84 Å) and 1 Nb at 2.85 Å [icosahedron]", "Fe4": "6 Fe at 2.42 Å, 4 Ti (1 at 2.83, 2 at 2.84 and 1 at 2.86 Å) and 2 Nb at 2.83 Å [icosahedron]"}, "lowest_mixture_of_other_formulas": [{"formula": "TiFe2", "space_group": "Fd-3m", "share_of_atoms": 0.75, "formation_energy_eV_per_atom": -0.218, "structure_is_by_analogy": true}, {"formula": "Nb6Fe7", "space_group": "R-3m", "share_of_atoms": 0.141, "formation_energy_eV_per_atom": -0.033, "structure_is_from": "the Materials Project"}, {"formula": "NbFe5", "space_group": "F-43m", "share_of_atoms": 0.109, "formation_energy_eV_per_atom": -0.019, "structure_is_from": "Alexandria"}], "energy_above_that_mixture_meV_per_atom": 5}, "notes_on_the_results": {"notes": ["The TiFe₂ in the mixture lies 7 meV per atom below a measured form, which is in space group P6_3/mmc (COD 1539904).", "The relaxed crystal is itself among the listed phases, one built by analogy with a form of Hf₃NbFe₈."]}, "run_times": {"relaxation_and_ground_state": ["The learned potential PET-OMat, first guess at the structure, which DFT may not use (12 atoms): 8 s on 4 vCPUs (AMD EPYC).", "r²SCAN single point (12 atoms, 64 k-points, spin-polarised): 42 s on 4 vCPUs (AMD EPYC).", "r²SCAN relaxation, 2 runs (12 atoms, 256 k-points, spin-polarised): 24 s (6 steps) and 55 s (7 steps) on 16 vCPUs (AMD EPYC).", "r²SCAN single point, 25 runs (12 atoms, 256 k-points, light settings): from 18 s to 62 s (spin-polarised) on 4 vCPUs (AMD EPYC), summing to 13 min.", "r²SCAN single point, 26 runs (spin-polarised): from 11 s (24 atoms, 128 k-points, light settings) to 33 s (12 atoms, 605 k-points) on 16 vCPUs (AMD EPYC), summing to 7.4 min.", "r²SCAN single point with band energies (12 atoms, 500 k-points, bands at 154 k-points, spin-polarised): 40 s on 16 vCPUs (AMD EPYC).", "Together these used 3.4 vCPU-hours."]}}